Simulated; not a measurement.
{"material": "amorphous SiO₂/largely crystalline HfO₂ with an oxide layer of 75% Al and 25% B", "family": "dipole layers between amorphous silica and largely crystalline hafnia", "design": {"dopant": "Al", "codopant": "B", "share": 25}, "added_cations_1e14_per_cm2": {"Al": 5.44, "B": 1.81}, "method": "Learned potentials made this structure. NEP89 quenched the two films, and PET-MAD relaxed them, and then, with every mass set to 25 u, melted the middle of the stack at 5000 K, held it at 3200 K for 4.5 ps, cooled it to 1400 K in 9 ps and then to 100 K, and relaxed it. r²SCAN at 500 eV (PAW, Γ point, dipole correction) then relaxed it for up to 12 steps, towards 0.12 eV/Å. Atoms tagged 0 stayed where the potentials put them, and those tagged 2 moved as one body. The undoped stacks' and crystalline oxides' values were calculated beforehand in the DFT code, with the same PAW files. A threshold shift is the vacuum step of a blank, which is the same stack with a layer of HfO₂, less this stack's.", "check_against_measurements": "This method missed its check: for six elements, differences between mean shifts were 0.32 V off, where 0.25 was allowed and predicting no change gives 0.44. That supports a large change's direction, and not its size. The other quantities are unchecked. Measured with Al alone, in other stacks: +40 mV for each 10¹⁴/cm² (Suarez-Segovia et al., IEEE Electron Device Letters), and +0.12 V for 0.56 nm of its oxide (Zheng et al., IEEE Transactions on Electron Devices, 2022). No measured shift was compared for B.", "limits": "There is no silicon channel, gate metal or fixed charge, and the layer was put at the interface by hand. The potentials have no explicit long-range electrostatics. PET-MAD's energies favour large dipoles more than r²SCAN's do, so it probably exaggerates differences between layers. The slab's free faces can set its gap. The melt's height is fixed by an assumed volume for each oxide, which the added thickness mostly repeats.", "note": "This is one small glass. Its step scatters from glass to glass by 0.6 to 1.2 V, depending on the layer, so only the mean of many is a prediction. A state's shares are as the DFT code divides it among the atoms, and another division would give other shares.", "zero_of_the_shifts": "The blank only adds HfO₂ to HfO₂, which should shift nothing, yet its vacuum step lies 0.26 ± 0.05 V from that of the stack with no layer, for an unknown cause. So the zero of these shifts is unsure by about that much, and those from the blank were mostly more negative than the measured ones.", "threshold_shift_of_all_cells_V": {"mean": 0.13, "standard_error": 0.077, "cells": 128, "mean_from_the_stack_with_no_layer": 0.394}, "r2SCAN": {"vacuum_step_hafnia_less_silica_eV": -1.221, "slab_gap_eV": 4.617, "highest_filled_state_shares": {"O": 0.96, "Si": 0.0, "Hf": 0.03, "Al": 0.0, "B": 0.0}, "lowest_empty_state_shares": {"O": 0.44, "Si": 0.01, "Hf": 0.53, "Al": 0.01, "B": 0.01}, "threshold_shift_V": -0.556, "largest_force_left_eV_per_angstrom": 0.111, "dopants": {"Al": {"effective_coordination_number": 4.2, "oxygen_bond_angstrom": 1.81, "share_of_its_oxygens_on_Si": 0.39, "share_of_its_oxygens_on_Hf": 0.5}, "B": {"effective_coordination_number": 3.42, "oxygen_bond_angstrom": 1.432, "share_of_its_oxygens_on_Si": 0.43, "share_of_its_oxygens_on_Hf": 0.57}}, "Si_O_Si_bridges": 42, "oxygens_on_one_Si": 12, "O_O_bonds": 0}, "structure_from_the_learned_potentials": {"cell_angstrom": [10.5, 10.5, 29.0], "elements": "O O Si O Si Si Si O O O O Si O O O O O O O Si O Si O Si O Si Si O O Si O Si O O O O O Si O O Si O Si Si O O Si O O O O Si Si O O O Si O Si O O O O O O O O Si O Si Si O O O O O Hf O O Hf Hf Hf O O Hf O O O O O Hf O O Hf Hf Hf Hf O O O O O Hf O Hf O O O Hf O O O O O O O Hf Hf Hf Hf Hf O Hf Hf O O O O O O Hf O O Hf O O O Hf O O Hf O O O Al Al O B O O Al Al Al O B O O O O Al O O O O", "tags": "10101110010010010110101010010010010000111011101000000100111001110110001011212111111121122221121212111121122121122222111111212111111121111221111111111111111111111111", "positions_angstrom": [[3.421, 1.269, 10.046], [4.858, 1.587, 7.671], [4.96, 6.842, 9.544], [4.294, 5.002, 6.749], [0.965, 3.127, 12.195], [3.604, 1.822, 11.568], [2.981, 7.898, 13.953], [9.667, 4.363, 6.154], [8.791, 8.791, 8.297], [2.244, 2.164, 12.399], [9.619, 6.216, 7.817], [8.195, 3.984, 6.774], [4.335, 5.75, 10.549], [8.882, 0.385, 5.202], [7.023, 5.058, 6.418], [0.24, 2.492, 10.899], [2.601, 3.229, 5.938], [4.344, 0.76, 12.54], [8.167, 2.424, 10.618], [2.325, 1.642, 6.038], [3.353, 6.756, 15.113], [7.65, 1.052, 6.048], [7.672, 9.748, 11.152], [9.894, 7.629, 8.553], [5.239, 5.103, 12.868], [5.708, 5.776, 7.006], [1.197, 8.036, 6.278], [10.102, 6.441, 12.487], [0.794, 8.129, 7.875], [0.125, 5.529, 6.723], [5.652, 8.051, 10.397], [8.999, 10.402, 8.303], [2.305, 1.253, 7.642], [2.238, 9.181, 14.55], [0.942, 1.291, 5.296], [7.701, 0.554, 7.6], [5.988, 5.991, 8.594], [3.509, 1.893, 8.548], [6.682, 8.601, 12.967], [7.804, 7.002, 11.274], [5.171, 4.59, 11.337], [0.524, 9.231, 5.425], [6.938, 8.355, 11.318], [5.412, 1.207, 13.703], [1.459, 4.661, 11.974], [8.339, 3.732, 8.371], [1.089, 5.966, 12.874], [3.242, 3.494, 8.558], [4.696, 9.592, 7.114], [5.389, 7.23, 6.344], [7.774, 2.646, 5.995], [4.857, 0.524, 6.413], [4.173, 8.086, 7.022], [9.127, 4.899, 10.563], [3.883, 7.493, 8.516], [3.593, 0.827, 5.43], [7.997, 3.889, 9.971], [4.439, 8.243, 13.337], [9.28, 6.401, 11.109], [1.544, 5.079, 7.383], [6.196, 0.616, 5.515], [9.376, 0.866, 12.442], [6.574, 4.38, 10.553], [10.113, 7.355, 10.113], [0.556, 6.672, 5.657], [9.519, 0.412, 9.747], [4.421, 3.182, 11.353], [10.387, 0.167, 5.782], [2.803, 8.039, 6.161], [2.924, 4.26, 7.153], [9.454, 1.51, 10.903], [10.269, 0.291, 7.393], [5.076, 2.703, 20.546], [8.515, 1.039, 20.989], [6.14, 4.461, 21.974], [5.069, 9.325, 17.089], [1.865, 6.208, 22.951], [6.47, 4.306, 15.533], [2.989, 4.436, 19.302], [1.528, 6.152, 19.19], [7.442, 6.206, 16.155], [4.053, 0.574, 17.379], [5.042, 2.301, 16.775], [8.617, 8.007, 20.983], [9.55, 0.959, 22.729], [0.496, 4.036, 16.198], [9.555, 2.504, 17.877], [6.138, 0.961, 21.981], [8.336, 2.709, 23.075], [3.195, 7.959, 22.912], [7.028, 6.214, 21.356], [6.812, 1.4, 12.972], [3.389, 3.94, 15.631], [1.865, 9.705, 22.954], [4.112, 7.951, 21.047], [7.028, 2.71, 21.356], [1.718, 2.768, 19.347], [8.334, 6.203, 23.071], [7.753, 6.27, 19.441], [7.91, 8.081, 16.875], [7.576, 0.816, 17.174], [10.006, 9.765, 18.228], [9.552, 4.459, 22.716], [2.152, 7.168, 12.771], [7.29, 2.874, 16.85], [3.191, 0.957, 22.902], [0.114, 2.701, 22.012], [3.307, 0.874, 19.192], [7.028, 9.711, 21.359], [8.51, 4.381, 21.005], [0.649, 8.031, 19.626], [8.334, 9.705, 23.082], [0.113, 6.207, 22.015], [0.112, 9.705, 22.024], [6.138, 7.961, 21.983], [0.825, 4.454, 23.788], [4.122, 4.468, 21.037], [4.179, 0.943, 21.127], [7.113, 9.811, 16.059], [9.003, 4.591, 19.051], [4.907, 5.126, 14.785], [8.804, 5.662, 14.923], [9.55, 7.959, 22.724], [9.069, 8.002, 18.96], [3.193, 4.461, 22.9], [3.273, 7.824, 19.042], [1.81, 2.165, 17.501], [2.553, 9.685, 21.029], [0.513, 1.037, 19.71], [7.512, 2.736, 19.182], [3.923, 7.524, 17.174], [5.08, 9.695, 20.528], [0.825, 0.959, 23.798], [8.925, 0.862, 18.998], [8.39, 10.385, 14.522], [5.324, 6.248, 16.923], [0.473, 4.329, 19.58], [1.864, 2.706, 22.949], [0.824, 7.954, 23.796], [7.694, 9.696, 19.405], [1.458, 9.826, 19.161], [5.069, 6.212, 20.533], [2.548, 6.279, 21.067], [2.668, 2.606, 21.136], [1.898, 0.08, 15.529], [0.304, 2.362, 16.642], [3.233, 1.301, 15.597], [5.708, 7.925, 13.68], [5.649, 0.1, 14.889], [8.809, 2.73, 15.333], [1.938, 5.043, 15.916], [9.891, 4.317, 14.808], [7.792, 10.471, 12.77], [1.01, 5.47, 14.412], [4.076, 2.543, 15.59], [2.3, 9.887, 17.176], [7.979, 4.674, 17.353], [10.438, 3.085, 13.495], [6.086, 7.035, 14.638], [9.5, 1.434, 14.242], [10.039, 6.263, 18.34], [2.206, 6.188, 17.26], [0.399, 1.03, 15.369], [4.827, 2.609, 14.366]]}, "structure_after_r2SCAN": {"cell_angstrom": [10.5, 10.5, 29.0], "elements": "O O Si O Si Si Si O O O O Si O O O O O O O Si O Si O Si O Si Si O O Si O Si O O O O O Si O O Si O Si Si O O Si O O O O Si Si O O O Si O Si O O O O O O O O Si O Si Si O O O O O Hf O O Hf Hf Hf O O Hf O O O O O Hf O O Hf Hf Hf Hf O O O O O Hf O Hf O O O Hf O O O O O O O Hf Hf Hf Hf Hf O Hf Hf O O O O O O Hf O O Hf O O O Hf O O Hf O O O Al Al O B O O Al Al Al O B O O O O Al O O O O", "tags": "10101110010010010110101010010010010000111011101000000100111001110110001011212111111121122221121212111121122121122222111111212111111121111221111111111111111111111111", "positions_angstrom": [[3.432, 1.239, 10.025], [4.858, 1.587, 7.671], [4.942, 6.807, 9.546], [4.294, 5.002, 6.749], [0.999, 3.021, 12.18], [3.641, 1.748, 11.556], [3.036, 7.747, 13.902], [9.667, 4.363, 6.154], [8.791, 8.791, 8.297], [2.283, 2.072, 12.394], [9.619, 6.216, 7.817], [8.195, 3.984, 6.774], [4.329, 5.692, 10.538], [8.882, 0.385, 5.202], [7.023, 5.058, 6.418], [0.266, 2.403, 10.886], [2.601, 3.229, 5.938], [4.371, 0.638, 12.48], [8.185, 2.397, 10.638], [2.325, 1.642, 6.038], [3.393, 6.624, 15.081], [7.65, 1.052, 6.048], [7.738, 9.621, 11.131], [9.894, 7.629, 8.553], [5.289, 5.05, 12.853], [5.708, 5.776, 7.006], [1.197, 8.036, 6.278], [10.141, 6.361, 12.48], [0.794, 8.129, 7.875], [0.125, 5.529, 6.723], [5.657, 7.984, 10.414], [8.999, 10.402, 8.303], [2.305, 1.253, 7.642], [2.288, 9.042, 14.454], [0.942, 1.291, 5.296], [7.701, 0.554, 7.6], [5.988, 5.991, 8.594], [3.509, 1.893, 8.548], [6.722, 8.517, 12.962], [7.811, 6.896, 11.298], [5.183, 4.538, 11.326], [0.524, 9.231, 5.425], [6.961, 8.257, 11.31], [5.442, 1.042, 13.654], [1.475, 4.553, 11.94], [8.339, 3.732, 8.371], [1.115, 5.842, 12.862], [3.242, 3.494, 8.558], [4.696, 9.592, 7.114], [5.389, 7.23, 6.344], [7.774, 2.646, 5.995], [4.857, 0.524, 6.413], [4.173, 8.086, 7.022], [9.159, 4.846, 10.554], [3.883, 7.493, 8.516], [3.593, 0.827, 5.43], [8.014, 3.853, 9.972], [4.501, 8.074, 13.302], [9.304, 6.343, 11.109], [1.544, 5.079, 7.383], [6.196, 0.616, 5.515], [9.389, 0.77, 12.427], [6.579, 4.338, 10.525], [10.095, 7.336, 10.115], [0.556, 6.672, 5.657], [9.508, 0.382, 9.746], [4.451, 3.118, 11.366], [10.387, 0.167, 5.782], [2.803, 8.039, 6.161], [2.924, 4.26, 7.153], [9.457, 1.46, 10.915], [10.269, 0.291, 7.393], [5.165, 2.447, 20.504], [8.6, 0.791, 20.95], [6.223, 4.208, 21.936], [5.115, 9.129, 17.024], [1.948, 5.954, 22.913], [6.523, 4.137, 15.48], [3.066, 4.187, 19.263], [1.597, 5.901, 19.155], [7.5, 6.009, 16.173], [4.094, 0.387, 17.309], [5.06, 2.126, 16.712], [8.692, 7.753, 20.945], [9.633, 0.705, 22.691], [0.553, 3.814, 16.15], [9.592, 2.249, 17.785], [6.221, 0.707, 21.943], [8.419, 2.455, 23.037], [3.278, 7.706, 22.874], [7.111, 5.96, 21.318], [6.842, 1.226, 12.928], [3.423, 3.773, 15.568], [1.948, 9.451, 22.916], [4.192, 7.697, 21.014], [7.111, 2.456, 21.318], [1.814, 2.526, 19.326], [8.417, 5.95, 23.033], [7.812, 6.027, 19.39], [7.972, 7.888, 16.875], [7.566, 0.595, 17.142], [10.088, 9.531, 18.189], [9.635, 4.206, 22.678], [2.205, 7.012, 12.728], [7.33, 2.666, 16.771], [3.274, 0.703, 22.864], [0.196, 2.448, 21.974], [3.395, 0.626, 19.145], [7.111, 9.457, 21.321], [8.591, 4.149, 20.97], [0.725, 7.791, 19.582], [8.416, 9.451, 23.044], [0.196, 5.953, 21.977], [0.195, 9.451, 21.986], [6.22, 7.707, 21.945], [0.908, 4.201, 23.751], [4.209, 4.214, 21.003], [4.263, 0.686, 21.096], [7.134, 9.595, 16.02], [9.062, 4.342, 19.014], [4.955, 4.97, 14.776], [8.872, 5.497, 14.947], [9.633, 7.706, 22.686], [9.15, 7.769, 18.923], [3.276, 4.207, 22.863], [3.343, 7.599, 19.001], [1.893, 1.924, 17.474], [2.634, 9.441, 20.989], [0.584, 0.802, 19.668], [7.605, 2.497, 19.172], [3.964, 7.333, 17.126], [5.167, 9.439, 20.496], [0.908, 0.706, 23.76], [8.996, 0.628, 18.954], [8.436, 10.229, 14.505], [5.35, 6.043, 16.862], [0.539, 4.061, 19.52], [1.947, 2.452, 22.911], [0.907, 7.7, 23.758], [7.772, 9.459, 19.368], [1.531, 9.586, 19.117], [5.152, 5.959, 20.498], [2.632, 6.025, 21.027], [2.765, 2.354, 21.105], [1.946, -0.092, 15.46], [0.399, 2.147, 16.619], [3.269, 1.131, 15.517], [5.769, 7.794, 13.673], [5.684, -0.065, 14.84], [8.812, 2.561, 15.262], [1.973, 4.849, 15.871], [9.919, 4.128, 14.795], [7.836, 10.306, 12.766], [1.052, 5.322, 14.391], [4.109, 2.368, 15.526], [2.36, 9.683, 17.098], [8.011, 4.437, 17.33], [10.476, 2.955, 13.472], [6.169, 6.929, 14.642], [9.537, 1.268, 14.218], [10.105, 6.014, 18.309], [2.262, 5.962, 17.227], [0.446, 0.86, 15.321], [4.874, 2.451, 14.313]]}, "run_times": ["melt and quench of 2 cells with the learned potential PET-MAD, 64 runs (164 atoms): 2,180 to 7,327 s each on 4 vCPUs (AMD EPYC, Intel Xeon).", "r²SCAN relaxation, 128 runs (164 atoms): 112 to 1,046 s each on 16 vCPUs (AMD EPYC, Intel Xeon).", "HSE06 single point, 4 runs (164 atoms): 366 to 703 s each on 16 vCPUs (AMD EPYC)."]}